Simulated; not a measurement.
{"formula": "Ce4O3Cl4", "space_group": "Pmm2", "property": "Bader charges", "method": {"name": "r²SCAN+U (U = 1 eV on Ce), with Bader's analysis of the density", "program": "our DFT code", "known_error": "In our tests on over 100 crystals, our DFT code's and VASP's mean charges of an element differed by 0.01 e in the median, and by about 0.3 e at most, in perchlorates, where our DFT code's match a calculation with all the electrons."}, "notes": ["Sites are numbered by element in the order of the structure's list, and are given only where an element's atoms differ by 0.05 e or more.", "A Bader charge is not an oxidation state: in a salt it's usually smaller, and in an alloy it also counts how the atoms share the space.", "Our own script averages the atoms' charges, and gives any maximum of the density on a bond between two like atoms of a non-metal or metalloid to those atoms.", "The remaining notes are on the crystal's structure and ground state.", "In our tests on UO₂, CeO₂ and CeF₃, the gap in r²SCAN+U was about 1 to 3 eV too narrow (against the measured gaps in Chen and Kaltsoyannis, J. Phys. Chem. C 126, 11426, 2022; Lukens et al., Chemical Science, 2023; and Itoh et al., Journal of Luminescence, 2009).", "r²SCAN+U can choose the wrong magnetic order, or give one to a crystal that really has none."], "caution": "The crystal's structure or ground state is in some doubt; see the notes after the results.", "structure": {"cell": {"a": 4.034, "b": 8.075, "c": 6.943}, "sites": [["Ce", "1a", 0, 0, 0], ["Ce", "1b", 0, 0.5, 0.0142], ["Ce", "2h", 0.5, 0.2479, 0.6481], ["O", "1c", 0.5, 0, 0.8255], ["O", "2g", 0, 0.2571, 0.8274], ["Cl", "1a", 0, 0, 0.4576], ["Cl", "1b", 0, 0.5, 0.4702], ["Cl", "2h", 0.5, 0.251, 0.1919]], "relaxed_in": "r²SCAN+U (U = 1 eV on Ce)", "starting_structure": "a calculated one from the Open Quantum Materials Database"}, "values": {"mean_charges_e": {"Ce": 1.85, "O": -1.34, "Cl": -0.8}, "charges_of_unlike_sites_e": {"Ce1": 2.1, "Ce2": 1.59, "Ce3": 1.85}, "mean_basin_volumes_Å3": {"Ce": 20.6, "O": 12.7, "Cl": 26.0}, "electrons_outside_the_atoms_per_formula_unit": 0.18}, "ground_state": {"method": "r²SCAN+U", "program": "our DFT code", "energy_above_hull_meV_per_atom": 0, "magnetic_order": "ferrimagnetic", "kind_of_order_is_decided_in_this_method": false}, "notes_on_the_results": {"notes": ["The density has maxima away from the nuclei, whose 0.18 electrons per formula unit belong to no atom.", "The remaining notes are on the crystal's structure and ground state.", "The lowest calculated mixture of competing phases rests on the fitted energy of Ce, with which that metal's compounds are usually off by 0.1 eV for each of its atoms, and seldom by over 0.3. Alloys and other metal-rich compounds of Ce are left out in r²SCAN+U, and one of them might lower the mixture.", "The magnetic order is undecided, since the lowest states are too close to rank with confidence.", "The gap depends on the order: in r²SCAN+U and on the same k-points, another state, with opposed spins and no net moment, has a gap that is 0.14 eV wider."]}, "run_times": {"this_property": ["Our DFT code, r²SCAN+U single point with Bader charges (11 atoms, 192 k-points, spin-polarised): 11 min on 4 vCPUs (Intel Xeon)."]}}